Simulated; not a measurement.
{"material": "amorphous SiO₂/largely crystalline HfO₂ with an oxide layer of 75% Ba and 25% La", "family": "dipole layers between amorphous silica and largely crystalline hafnia", "design": {"dopant": "Ba", "codopant": "La", "share": 25}, "added_cations_1e14_per_cm2": {"Ba": 5.44, "La": 1.81}, "method": "Learned potentials made this structure. NEP89 quenched the two films, and PET-MAD relaxed them, and then, with every mass set to 25 u, melted the middle of the stack at 5000 K, held it at 3200 K for 4.5 ps, cooled it to 1400 K in 9 ps and then to 100 K, and relaxed it. r²SCAN at 500 eV (PAW, Γ point, dipole correction) then relaxed it for up to 12 steps, towards 0.12 eV/Å. Atoms tagged 0 stayed where the potentials put them, and those tagged 2 moved as one body. The undoped stacks' and crystalline oxides' values were calculated beforehand in the DFT code, with the same PAW files. A threshold shift is the vacuum step of a blank, which is the same stack with a layer of HfO₂, less this stack's.", "check_against_measurements": "This method missed its check: for six elements, differences between mean shifts were 0.32 V off, where 0.25 was allowed and predicting no change gives 0.44. That supports a large change's direction, and not its size. The other quantities are unchecked. No measured shift was compared for Ba.", "limits": "There is no silicon channel, gate metal or fixed charge, and the layer was put at the interface by hand. The potentials have no explicit long-range electrostatics. PET-MAD's energies favour large dipoles more than r²SCAN's do, so it probably exaggerates differences between layers. The slab's free faces can set its gap. The melt's height is fixed by an assumed volume for each oxide, which the added thickness mostly repeats.", "note": "This is one small glass. Its step scatters from glass to glass by 0.6 to 1.2 V, depending on the layer, so only the mean of many is a prediction. A state's shares are as the DFT code divides it among the atoms, and another division would give other shares.", "zero_of_the_shifts": "The blank only adds HfO₂ to HfO₂, which should shift nothing, yet its vacuum step lies 0.26 ± 0.05 V from that of the stack with no layer, for an unknown cause. So the zero of these shifts is unsure by about that much, and those from the blank were mostly more negative than the measured ones.", "threshold_shift_of_all_cells_V": {"mean": -1.266, "standard_error": 0.076, "cells": 128, "mean_from_the_stack_with_no_layer": -1.001}, "r2SCAN": {"vacuum_step_hafnia_less_silica_eV": 0.962, "slab_gap_eV": 2.648, "highest_filled_state_shares": {"O": 0.9, "Si": 0.0, "Hf": 0.03, "La": 0.01, "Ba": 0.06}, "lowest_empty_state_shares": {"O": 0.33, "Si": 0.04, "Hf": 0.0, "La": 0.61, "Ba": 0.01}, "threshold_shift_V": -2.906, "largest_force_left_eV_per_angstrom": 0.457, "dopants": {"Ba": {"effective_coordination_number": 5.57, "oxygen_bond_angstrom": 2.705, "share_of_its_oxygens_on_Si": 0.54, "share_of_its_oxygens_on_Hf": 0.5}, "La": {"effective_coordination_number": 4.86, "oxygen_bond_angstrom": 2.414, "share_of_its_oxygens_on_Si": 0.45, "share_of_its_oxygens_on_Hf": 0.55}}, "Si_O_Si_bridges": 43, "oxygens_on_one_Si": 10, "O_O_bonds": 0}, "structure_from_the_learned_potentials": {"cell_angstrom": [10.5, 10.5, 30.0], "elements": "O O O O O Si Si O Si Si Si Si O O O O O O Si O O O Si O Si Si O Si Si O O O O O O Si O O O O Si O O O O Si Si Si O O O Si Si Si O O O O O O O Si O O O Si O O Si Si O O Hf Hf O Hf Hf O Hf O O O O O Hf O O O O Hf O O Hf Hf Hf Hf Hf O Hf O O Hf Hf O O O O O O O O Hf O O Hf O Hf O O O O O Hf O O Hf O O O O O Hf O O O O Hf O Hf O O O Hf O O La Ba La O O O Ba O O Ba Ba O O Ba Ba O", "tags": "11100010101011010011110001001100010111001110101101010011110111000111000021212112221112111112212111112221211122222222222121111112212221112112122211111111111111111", "positions_angstrom": [[7.345, 0.59, 10.034], [0.848, 7.975, 9.403], [9.556, 8.758, 13.098], [3.056, 2.138, 5.437], [9.836, 2.84, 7.73], [6.588, 8.017, 8.687], [8.39, 7.725, 13.732], [6.633, 6.939, 7.483], [2.465, 8.244, 9.369], [5.746, 5.693, 6.995], [6.118, 3.688, 11.408], [9.728, 3.36, 6.176], [9.417, 9.653, 10.595], [9.13, 6.326, 14.226], [7.892, 8.933, 8.532], [2.715, 0.596, 11.526], [4.562, 0.267, 6.604], [6.863, 2.815, 7.67], [7.59, 6.504, 10.968], [1.572, 2.999, 11.8], [7.153, 2.529, 11.892], [6.471, 7.271, 10.097], [1.737, 2.535, 6.271], [1.404, 1.349, 7.347], [3.181, 6.99, 6.85], [0.178, 6.568, 9.948], [0.522, 5.616, 8.679], [4.098, 9.515, 7.471], [9.461, 10.066, 12.169], [3.984, 9.096, 12.934], [2.936, 9.624, 8.623], [5.341, 8.984, 8.36], [10.031, 4.957, 6.301], [0.158, 0.709, 12.317], [1.696, 6.51, 6.449], [1.338, 1.451, 11.361], [2.865, 8.122, 10.901], [9.864, 3.924, 14.925], [3.284, 7.019, 8.485], [5.412, 4.876, 8.356], [3.905, 0.24, 12.662], [0.66, 1.554, 9.844], [7.175, 4.92, 11.09], [1.871, 3.975, 7.039], [4.861, 4.034, 12.286], [6.883, 3.196, 6.075], [1.603, 7.622, 15.194], [9.805, 5.44, 15.494], [3.531, 8.483, 6.348], [0.779, 6.188, 15.58], [0.426, 2.668, 5.315], [3.064, 7.816, 12.506], [5.512, 3.273, 8.47], [0.095, 1.511, 8.302], [9.063, 6.561, 10.252], [7.586, 7.172, 12.405], [0.914, 5.856, 11.186], [0.85, 8.93, 15.695], [6.562, 4.777, 5.946], [5.372, 0.552, 11.912], [8.029, 0.258, 12.54], [8.524, 10.17, 9.341], [9.449, 0.382, 8.205], [4.343, 6.039, 6.27], [8.344, 2.953, 5.468], [6.897, 0.924, 11.589], [5.428, 3.035, 10.044], [3.676, 6.326, 12.47], [0.892, 5.282, 7.141], [4.426, 1.811, 6.228], [4.299, 2.592, 7.651], [5.72, 2.302, 5.38], [7.449, 1.902, 24.255], [9.326, 0.496, 19.313], [2.196, 0.759, 24.674], [0.442, 8.132, 20.437], [3.948, 1.909, 24.255], [5.719, 9.567, 21.008], [2.217, 0.126, 19.056], [2.193, 6.013, 24.682], [0.446, 3.162, 22.676], [9.196, 8.452, 24.624], [5.72, 7.053, 20.839], [7.524, 1.605, 19.068], [4.087, 3.132, 20.614], [5.701, 0.759, 24.678], [3.022, 7.253, 15.897], [7.391, 6.883, 18.875], [7.414, 4.305, 18.974], [7.486, 2.986, 20.558], [5.724, 4.409, 21.033], [0.444, 5.688, 22.868], [3.944, 7.163, 24.252], [3.941, 2.531, 17.402], [9.197, 9.82, 23.146], [5.784, 5.689, 19.358], [7.472, 8.235, 20.536], [5.211, 3.392, 16.171], [9.146, 5.647, 19.121], [9.183, 7.046, 20.694], [9.194, 6.011, 24.685], [0.445, 1.905, 24.255], [5.698, 9.824, 23.149], [5.427, 0.981, 17.468], [5.696, 6.015, 24.682], [4.219, 6.777, 18.777], [7.49, 9.608, 19.019], [9.219, 1.918, 20.812], [7.449, 0.437, 22.857], [5.696, 3.201, 24.629], [9.197, 3.197, 24.638], [2.195, 9.826, 23.146], [2.193, 8.454, 24.618], [0.445, 8.414, 22.665], [7.447, 7.16, 24.254], [0.445, 0.441, 22.86], [9.196, 4.57, 23.163], [7.456, 3.16, 22.676], [5.692, 8.455, 24.624], [3.565, 1.637, 19.445], [3.947, 8.415, 22.666], [2.229, 3.992, 20.966], [0.354, 3.185, 20.528], [0.433, 9.536, 18.951], [4.356, 4.081, 18.83], [5.824, 0.374, 19.337], [0.791, 1.524, 19.495], [7.451, 8.409, 22.668], [3.945, 5.687, 22.869], [2.176, 7.077, 20.396], [3.95, 0.441, 22.862], [5.696, 4.575, 23.16], [2.198, 3.2, 24.63], [7.516, 8.395, 14.844], [9.148, 4.425, 20.983], [0.205, 4.306, 18.899], [0.444, 7.162, 24.252], [0.147, 6.965, 18.653], [3.934, 8.126, 20.449], [9.195, 0.754, 24.676], [9.209, 9.59, 20.984], [7.448, 5.687, 22.868], [2.193, 4.573, 23.158], [3.948, 3.162, 22.673], [1.812, 7.742, 13.534], [2.135, 5.712, 18.17], [9.056, 8.554, 16.936], [3.007, 4.792, 10.977], [9.002, 5.56, 16.878], [2.466, 3.699, 16.731], [2.658, 0.763, 17.166], [0.797, 1.303, 15.655], [3.654, 0.918, 14.059], [4.039, 9.514, 18.958], [7.603, 2.784, 16.769], [3.804, 4.772, 14.772], [2.237, 9.614, 20.956], [5.734, 1.863, 20.772], [9.711, 4.115, 12.446], [4.435, 9.553, 15.966], [9.415, 0.763, 17.322]]}, "structure_after_r2SCAN": {"cell_angstrom": [10.5, 10.5, 30.0], "elements": "O O O O O Si Si O Si Si Si Si O O O O O O Si O O O Si O Si Si O Si Si O O O O O O Si O O O O Si O O O O Si Si Si O O O Si Si Si O O O O O O O Si O O O Si O O Si Si O O Hf Hf O Hf Hf O Hf O O O O O Hf O O O O Hf O O Hf Hf Hf Hf Hf O Hf O O Hf Hf O O O O O O O O Hf O O Hf O Hf O O O O O Hf O O Hf O O O O O Hf O O O O Hf O Hf O O O Hf O O La Ba La O O O Ba O O Ba Ba O O Ba Ba O", "tags": "11100010101011010011110001001100010111001110101101010011110111000111000021212112221112111112212111112221211122222222222121111112212221112112122211111111111111111", "positions_angstrom": [[7.431, 0.641, 9.964], [0.96, 7.978, 9.52], [9.576, 8.804, 13.128], [3.056, 2.138, 5.437], [9.836, 2.84, 7.73], [6.588, 8.017, 8.687], [8.53, 7.672, 13.747], [6.633, 6.939, 7.483], [2.56, 8.227, 9.388], [5.746, 5.693, 6.995], [6.33, 3.753, 11.334], [9.728, 3.36, 6.176], [9.431, 9.623, 10.594], [9.498, 6.4, 14.129], [7.892, 8.933, 8.532], [2.79, 0.581, 11.436], [4.562, 0.267, 6.604], [6.863, 2.815, 7.67], [7.72, 6.534, 10.95], [1.618, 2.918, 11.89], [7.4, 2.605, 11.765], [6.57, 7.333, 10.135], [1.737, 2.535, 6.271], [1.404, 1.349, 7.347], [3.181, 6.99, 6.85], [0.298, 6.551, 9.985], [0.522, 5.616, 8.679], [4.098, 9.515, 7.471], [9.503, 10.073, 12.158], [4.454, 9.242, 12.655], [2.936, 9.624, 8.623], [5.341, 8.984, 8.36], [10.031, 4.957, 6.301], [0.216, 0.672, 12.272], [1.696, 6.51, 6.449], [1.389, 1.415, 11.341], [3.178, 8.031, 10.826], [10.765, 4.313, 14.806], [3.284, 7.019, 8.485], [5.412, 4.876, 8.356], [4.09, 0.349, 12.5], [0.683, 1.566, 9.834], [7.367, 4.938, 10.875], [1.871, 3.975, 7.039], [5.257, 4.196, 12.401], [6.883, 3.196, 6.075], [2.164, 8.209, 14.99], [10.532, 5.826, 15.346], [3.531, 8.483, 6.348], [1.308, 6.83, 15.35], [0.426, 2.668, 5.315], [3.427, 8.008, 12.435], [5.512, 3.273, 8.47], [0.095, 1.511, 8.302], [9.197, 6.678, 10.292], [7.672, 7.017, 12.478], [1.029, 5.809, 11.201], [1.492, 9.556, 15.488], [6.562, 4.777, 5.946], [5.465, 0.841, 11.714], [8.06, 0.274, 12.498], [8.56, 10.147, 9.332], [9.449, 0.382, 8.205], [4.343, 6.039, 6.27], [8.344, 2.953, 5.468], [7.026, 1.025, 11.501], [5.479, 3.086, 10.061], [3.956, 6.503, 12.7], [0.892, 5.282, 7.141], [4.426, 1.811, 6.228], [4.299, 2.592, 7.651], [5.72, 2.302, 5.38], [8.504, 2.557, 23.979], [10.374, 1.096, 19.066], [3.252, 1.413, 24.399], [1.451, 8.759, 20.166], [5.004, 2.564, 23.979], [6.733, 10.195, 20.721], [3.25, 0.768, 18.805], [3.249, 6.667, 24.407], [1.501, 3.817, 22.4], [10.252, 9.107, 24.348], [6.727, 7.682, 20.56], [8.552, 2.179, 18.865], [5.14, 3.757, 20.33], [6.756, 1.413, 24.402], [3.638, 7.882, 15.589], [8.429, 7.492, 18.63], [8.431, 4.894, 18.769], [8.524, 3.59, 20.329], [6.746, 5.046, 20.768], [1.499, 6.342, 22.592], [4.999, 7.817, 23.976], [4.986, 3.175, 17.045], [10.252, 10.474, 22.87], [6.822, 6.304, 19.094], [8.489, 8.85, 20.284], [6.286, 3.855, 15.733], [10.158, 6.229, 18.915], [10.207, 7.674, 20.462], [10.249, 6.665, 24.409], [1.501, 2.56, 23.98], [6.753, 10.478, 22.874], [6.47, 1.569, 17.19], [6.751, 6.669, 24.406], [5.269, 7.378, 18.432], [8.494, 10.197, 18.756], [10.279, 2.544, 20.54], [8.504, 1.092, 22.581], [6.751, 3.855, 24.354], [10.252, 3.852, 24.362], [3.251, 10.481, 22.87], [3.248, 9.108, 24.342], [1.501, 9.068, 22.39], [8.502, 7.814, 23.979], [1.501, 1.095, 22.584], [10.251, 5.224, 22.887], [8.511, 3.815, 22.4], [6.748, 9.109, 24.348], [4.639, 2.237, 19.168], [5.002, 9.069, 22.39], [3.286, 4.627, 20.643], [1.405, 3.805, 20.265], [1.483, 10.157, 18.676], [5.507, 4.641, 18.504], [6.829, 1.011, 19.089], [1.829, 2.16, 19.197], [8.506, 9.064, 22.392], [5.0, 6.341, 22.593], [3.205, 7.726, 20.112], [5.005, 1.095, 22.586], [6.752, 5.229, 22.884], [3.253, 3.854, 24.354], [7.585, 8.198, 14.886], [10.211, 5.047, 20.721], [1.227, 4.908, 18.621], [1.5, 7.816, 23.976], [1.104, 7.583, 18.373], [4.964, 8.76, 20.181], [10.25, 1.408, 24.4], [10.254, 10.219, 20.694], [8.503, 6.341, 22.593], [3.249, 5.228, 22.883], [5.003, 3.817, 22.397], [2.109, 8.278, 13.316], [3.114, 6.318, 17.945], [9.822, 9.08, 16.726], [3.16, 4.758, 11.544], [9.792, 5.951, 16.745], [3.668, 4.541, 16.425], [3.672, 1.444, 16.89], [1.723, 1.772, 15.394], [3.886, 1.018, 13.897], [5.052, 10.111, 18.643], [8.62, 3.281, 16.614], [5.444, 5.998, 14.872], [3.308, 10.268, 20.672], [6.766, 2.488, 20.532], [9.845, 4.171, 12.521], [5.273, 10.049, 15.918], [10.332, 1.264, 17.058]]}, "run_times": ["melt and quench of 2 cells with the learned potential PET-MAD, 64 runs (161 atoms): 2,527 to 5,559 s each on 4 vCPUs (AMD EPYC, Intel Xeon).", "r²SCAN relaxation, 128 runs (161 atoms): 138 to 1,475 s each on 16 vCPUs (AMD EPYC, Intel Xeon).", "HSE06 single point, 4 runs (161 atoms): 414 to 770 s each on 16 vCPUs (AMD EPYC, Intel Xeon)."]}